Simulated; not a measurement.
{"formula": "SrTiO3", "space_group": "R-3c", "property": "surface energy and band edges", "of": {"face": "(1 0 -1 1)", "termination": "half a plane of SrO, with O at 0.08 Å beneath it as cut"}, "method": {"name": "r²SCAN on a slab, with HSE06 for the band edges that are marked so", "program": "dft", "known_error": "In our tests on ten faces, ionisation energies were on average 0.4 eV off in HSE06 and 0.8 in r²SCAN, and up to 1.1 and 1.7 too low (MgO), and seven faces' affinities 0.3 and 0.4 eV off on average, and up to 0.9 and 1.2; the surface energy is untested."}, "notes": ["The cut leaves half of one plane on each side, and a face that ends in a whole plane can have very different values.", "The cut breaks 30.3 Sr–O (2.66 to 2.87 Å) and 11.4 Ti–O (1.96 Å) bonds per nm², for the two new faces together.", "The slab is bare and stoichiometric. A learned potential (PET-OMat) chose its cut and starting positions, from which r²SCAN relaxed it, with its middle held. A reconstruction may have been missed.", "The remaining notes are on the crystal's structure and ground state.", "The gap in r²SCAN is typically 20 to 30% too narrow, by our tests."], "caution": "Some of these results are doubtful; see the notes after them.", "values": {"surface_energy_J_per_m2": 1.4, "ionisation_energy_eV": 6.21, "electron_affinity_eV": 3.88, "ionisation_energy_hse06_eV": 6.95, "electron_affinity_hse06_eV": 3.55, "gap_at_face_eV": 2.32, "tensile_surface_stress_averaged_over_directions_N_per_m": -0.8, "outer_atoms_move_out_from_slab_middle_A": {"Sr": 0.07, "O": -0.2}}, "measured": ["Measured on SrTiO3 (perovskite, Pm-3m): electron affinity 4.1 eV (single crystal).", "Measured on SrTiO3 (Pm-3m): electron affinity 3.9 eV.", "Measured on SrTiO3 (cubic perovskite, Pm-3m): ionisation energy 7.5 eV ((001) face, photoelectron spectroscopy)."], "structure": {"cell": {"a": 5.526, "c": 13.518}, "sites": [["Sr", "6a", 0, 0, 0.25], ["Ti", "6b", 0, 0, 0], ["O", "18e", 0.4815, 0, 0.25]], "relaxed_in": "r²SCAN", "starting_structure": "a calculated one from the Open Quantum Materials Database", "slab": {"atoms": 100, "thickness_A": 22.6, "surface_cell": {"a": 5.53, "b": 9.56, "gamma": 90.0}}}, "ground_state": {"method": "r²SCAN", "program": "dft", "energy_above_hull_meV_per_atom": 0, "magnetic_order": "none"}, "notes_on_the_results": {"notes": ["Relaxing moves O atoms by up to 1.4 Å, so the values are of a face that has rearranged, and may no longer end as it was cut.", "The surface stress isn't converged with thickness: a thinner slab gives -1.1 N/m."]}, "run_times": {"this_property": ["The learned potential PET-OMat, first guess at the structure, which DFT may not use (10 atoms): 12 s on 4 vCPUs (Intel Xeon).", "The learned potential PET-OMat, screening and relaxations of candidate slabs, 3 runs (at most 128 atoms): from 75 s (1 face) to 8.8 min (13 faces) on 16 vCPUs (AMD EPYC), summing to 12 min.", "r²SCAN relaxation in a fixed cell, 6 runs (cell with vacuum): from 21 s (40 atoms, 9 k-points, 7 steps) to 97 s (100 atoms, 6 k-points, 9 steps) on 16 vCPUs (AMD EPYC), summing to 4.2 min.", "r²SCAN single point, 7 runs (cell with vacuum): from 16 s (40 atoms, 12 k-points) to 72 s (100 atoms, 12 k-points) on 16 vCPUs (AMD EPYC), summing to 3.6 min.", "r²SCAN single point, 5 runs: from 8 s (10 atoms, 108 k-points) to 31 s (40 atoms, 6 k-points, cell with vacuum) on 4 vCPUs (AMD EPYC), summing to 97 s.", "r²SCAN single point with band energies, 3 runs (12 k-points, cell with vacuum): from 40 s (60 atoms, bands at 22 k-points) to 2.4 min (100 atoms, bands at 18 k-points) on 16 vCPUs (AMD EPYC), summing to 3.9 min.", "r²SCAN single point with band energies (10 atoms, 4×4×4 k-mesh, bands at 1 k-point): 6 s on 4 vCPUs (AMD EPYC).", "HSE06 single point (10 atoms, 4×4×4 k-mesh): 8 s on 16 vCPUs (AMD EPYC).", "HSE06 single point, 3 runs (6 k-points, cell with vacuum): from 5.3 min (40 atoms) to 35 min (60 atoms) on 16 vCPUs (AMD EPYC), summing to 46 min.", "Together these used 19 vCPU-hours.", "These runs were for 3 cuts of its faces together."]}}